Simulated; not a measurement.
{"formula": "Ti4FeIr5", "space_group": "P4/mmm", "property": "optical response and colour of a metal", "method": {"name": "r²SCAN", "program": "dft", "known_error": "In our tests on 21 metals, its reflectance near 633 nm missed the measured one by 4 percentage points in the median, but by 19 to 28 in copper, TiN and AuAl₂, and in an earlier test by 38 in VN."}, "notes": ["The spectrum is that of independent particles, without local fields or spin–orbit coupling. The free electrons' damping isn't calculated, but taken as 0.1 eV. The transitions between bands are smeared by 0.1 eV, and their lifetimes, which would smooth peaks and dips, are left out.", "A reflectance is a flat surface's at normal incidence, and the colour is that of its mirror reflection in daylight. They and ε are means over polarisations. The film is free-standing and has that mean ε, and the sunlight is AM1.5G. The sphere is far smaller than the wavelength, and a value for a range is a mean over photon energy. The dip is the lowest clear local minimum from 390 to 750 nm, and its place is only rough.", "These are the figures of the magnetic order that is given, and can change much with that order. The plasma energy and colour can be far off if the moments are false.", "The lowest plasmon is taken as the first energy at which ε₁ rises through zero with an ε₂ under 2, or under 5 if that zero is sharp. The strongest peak of energy loss can lie far higher. Over 8 eV ε₁ often grazes zero, so the plasmon can be many eV wide, and another zero could have counted. Its energy hasn't been tested against measurement.", "The remaining notes are on the crystal's structure and ground state.", "r²SCAN puts the magnetic metals Cr, Fe and Co too low in energy beside many of their compounds, so one that has been made can seem unstable, most of all where that element is among its competing phases.", "r²SCAN can give a metal moments that are too large, or that the real one lacks, and can choose the wrong order."], "caution": "The crystal's structure or ground state is in some doubt; see the notes after the results.", "values": {"unscreened_plasma_energy_of_free_electrons_eV": 4.53, "least_unscreened_plasma_energy_over_polarisations_eV": 2.39, "polarisation_of_plasmon_and_onset": "across c", "lowest_plasmon_eV": 11.61, "interband_onset_eV": null, "reflectance_percent": {"450 nm": 55, "550 nm": 51, "633 nm": 48, "650 nm": 48}, "permittivity_at_633_nm": {"ε1": 13, "ε2": 20}, "dip_in_reflectance": {"wavelength_nm": 670, "reflectance_percent": 48}, "interband_ε2": {"0.5 eV": 51, "0.75 eV": 45, "1 eV": 31, "1.25 eV": 20, "1.5 eV": 17, "2 eV": 20, "3 eV": 27, "5 eV": 13}, "colour_CIELAB": {"L*": 76, "a*": -1, "b*": -4, "C*": 4}, "sunlight_absorbed_by_an_opaque_piece_percent": 44, "daylight_through_a_10_nm_film_percent": 18, "width_of_hyperbolic_range_eV": 0.0, "absorption_of_a_small_sphere_in_water_um2_per_um3": {"400 to 700 nm": 8.0, "700 to 1350 nm": 5.7}, "mean_interband_ε2_from_800_to_2500_nm": 31}, "structure": {"cell": {"a": 3.184, "c": 14.448}, "sites": [["Ti", "2g", 0, 0, 0.1881], ["Ti", "2g", 0, 0, 0.3971], ["Fe", "1a", 0, 0, 0], ["Ir", "1d", 0.5, 0.5, 0.5], ["Ir", "2h", 0.5, 0.5, 0.0966], ["Ir", "2h", 0.5, 0.5, 0.2972]], "relaxed_in": "r²SCAN", "starting_structure": "a calculated one from the Alexandria database"}, "ground_state": {"method": "r²SCAN", "program": "dft", "energy_above_hull_meV_per_atom": 86, "magnetic_order": "ferromagnetic", "kind_of_order_is_decided_in_this_method": false}, "notes_on_the_results": {"notes": ["The free electrons' plasma energy is 4.53 eV (5.3 across c and 2.4 along c). The plasmon is given for light polarised across c, where the crystal conducts best. That polarisation's ε₁ first rises through zero at 1.44 eV, but with an ε₂ of 17 that is too damped to count as a plasmon. The lowest zero that is sharp, or has little loss, is the plasmon at 11.61 eV.", "Up to 8 eV, the mean ε₂ of the transitions between bands has a local peak of 27 at 3.0 eV. For light polarised across c, the ε₂ of the transitions between bands is already over 1 at 0.3 eV, the lowest energy that is looked at, so no onset is given. A clear window, in which it stays under 1 just above the plasmon, is looked for only where the plasmon lies under 5 eV.", "At 633 nm, depending on the polarisation, it reflects 45% across c and 53% along c, a contrast of 7 points by the unrounded values.", "The absorption of a small sphere of it in water has no strong, clear peak between 0.5 and 5 eV, but rises to 37 μm² per μm³ by 5 eV. The sphere's plasmon needs ε₁ near −3.5 and a small ε₂.", "From 0.50 eV to 0.86 eV, ε₁ is negative for one polarisation and positive for another, and that is the widest of several such stretches. But to count as hyperbolic it has to be larger in size than ε₂ in both, and no such range is 0.05 eV wide. Within that stretch it comes nearest at 0.64 eV, where ε is −55 + 47i across c and 25 + 50i along c.", "The remaining notes are on the crystal's structure and ground state.", "The magnetic order is undecided, since the lowest states are too close to rank with confidence."]}, "run_times": {"this_property": ["r²SCAN single point with independent-particle optics (10 atoms, 676 k-points, 338-point k-mesh for the optics, 177 bands, k·p interpolation between the k-points, spin-polarised): 81 s on 16 vCPUs (AMD EPYC)."]}}